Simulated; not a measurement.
{"formula": "Ba2SmInSe5", "space_group": "Cmc2_1", "property": "electronic permittivity and Born charges", "method": {"name": "HSE06 perturbation theory, with the ions held, on the structure from r²SCAN+rVV10", "program": "our DFT code", "known_error": "In our tests of HSE06 on 19 crystals without moments, the electronic permittivity was typically 2% from the measured one, and at worst 35% too low, but no tested crystal had 4f in the core."}, "notes": ["The indices and the reflectance, at normal incidence, hold well below the gap and above the vibrations, and the polarisability is by Clausius and Mossotti's relation. A single permittivity is a mean over directions, and the single index and the reflectance follow from the mean electronic permittivity. The principal indices are listed lowest first, and the birefringence is their spread.", "Tensors have x along a and y in the plane of a and b, and a Born tensor is that of the atom at its site's listed position, with a row for each direction of the field. An element's sites are numbered in the structure's order.", "The structure's stability wasn't tested in HSE06.", "The remaining notes are on the crystal's structure and ground state.", "Sm is calculated as trivalent, with its 4f electrons held in the core, so their moment and levels are left out. Its PAW file is pslibrary's, regenerated with an added f projector that was set by agreement with VASP.", "Sm's empty 4f level may really lie below the conduction band, and narrow the gap.", "The gap in r²SCAN+rVV10 is typically 20 to 30% too narrow, by our tests."], "caution": "Some of these results are doubtful; see the notes after them.", "structure": {"cell": {"a": 4.302, "b": 18.905, "c": 13.325}, "sites": [["Ba", "4a", 0, 0.1164, 0], ["Ba", "4a", 0, 0.1312, 0.3675], ["Sm", "4a", 0, 0.211, 0.6646], ["In", "4a", 0, 0.4486, 0.2449], ["Se", "4a", 0, 0.0481, 0.6322], ["Se", "4a", 0, 0.2909, 0.021], ["Se", "4a", 0, 0.3143, 0.3158], ["Se", "4a", 0, 0.3588, 0.6813], ["Se", "4a", 0, 0.4948, 0.9166]], "relaxed_in": "r²SCAN+rVV10", "starting_structure": "a measured one from the Crystallography Open Database"}, "values": {"electronic_permittivity": 5.99, "refractive_index": 2.45, "principal_refractive_indices": [2.409, 2.432, 2.5], "birefringence": 0.09, "reflectance_below_the_gap": 0.176, "electronic_polarisability_Å3_per_formula_unit": 40.4, "electronic_permittivity_tensor": [[6.25, 0, 0], [0, 5.8, 0], [0, 0, 5.91]], "born_charges_e": [{"site": "Ba1", "mean": 2.67, "tensor": [[2.49, 0, 0], [0, 2.65, 0.34], [0, 0.26, 2.88]]}, {"site": "Ba2", "mean": 2.77, "tensor": [[2.71, 0, 0], [0, 2.74, -0.36], [0, 0.05, 2.87]]}, {"site": "Sm", "mean": 3.62, "tensor": [[4.48, 0, 0], [0, 3.6, -0.26], [0, -0.25, 2.78]]}, {"site": "In", "mean": 2.78, "tensor": [[3.04, 0, 0], [0, 2.86, 0.11], [0, 0.21, 2.43]]}, {"site": "Se1", "mean": -2.13, "tensor": [[-2.72, 0, 0], [0, -2.11, -0.07], [0, 0.07, -1.55]]}, {"site": "Se2", "mean": -2.61, "tensor": [[-3.35, 0, 0], [0, -1.82, 0.01], [0, 0.04, -2.66]]}, {"site": "Se3", "mean": -2.45, "tensor": [[-2.6, 0, 0], [0, -2.51, -0.04], [0, -0.12, -2.24]]}, {"site": "Se4", "mean": -2.53, "tensor": [[-2.15, 0, 0], [0, -3.01, -0.04], [0, -0.12, -2.43]]}, {"site": "Se5", "mean": -2.13, "tensor": [[-1.9, 0, 0], [0, -2.4, 0.05], [0, 0.07, -2.08]]}]}, "ground_state": {"method": "r²SCAN+rVV10", "program": "our DFT code", "energy_above_hull_meV_per_atom": 0, "magnetic_order_without_4f_moments": "none"}, "notes_on_the_results": {"notes": ["The field's k-mesh was a little too coarse. So HSE06's response is corrected by two thirds of the change that r²SCAN shows from that mesh to a converged one, since HSE06's electronic permittivity changed by about that share in our tests. Uncorrected, the mean electronic permittivity is 5.79."]}, "run_times": {"this_property": ["Our DFT code, HSE06 single point (18 atoms, 10 k-points): 5.7 min on 16 vCPUs (Intel Xeon).", "Our DFT code, HSE06 DFPT permittivity and Born charges with their ground state (18 atoms, 10 k-points): 19 min on 32 vCPUs (Intel Xeon).", "Our DFT code, r²SCAN DFPT permittivity and Born charges with their ground state, 3 runs (18 atoms): from 1.9 min (10 k-points) to 20 min (120 k-points, 576-point k-mesh for the field's response in a reduced basis) on 16 vCPUs, summing to 33 min.", "Together these used 20 vCPU-hours."]}}